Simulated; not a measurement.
{"formula": "Gd0.25Bi1.75Sn2O7", "space_group": "Fd-3m", "property": "random alloy", "of": {"alloy": "(Gd1-xBix)2Sn2O7", "x": 0.875}, "method": {"name": "r²SCAN on a special quasirandom cell of 88 atoms, at 0 K and without the entropy of mixing; the gap is HSE06's without spin–orbit coupling, from that cell's highest filled level to its lowest empty one", "program": "The DFT code, and icet 4.0 for the arrangement", "known_error": "In our tests on crystals other than halides to which it gave 4 to 6 eV, HSE06 missed 14 measured band gaps by 0.4 eV on average, nearly always too narrow, and 28 edges of absorption by as much, either way."}, "notes": ["The gap is that of one small arrangement, whose outermost levels may lie on a few atoms, so it can differ in a larger cell.", "In our tests two codes' mixing energies differed by up to 1.3 meV per atom, which here would be 0.07 eV in the interaction parameter.", "r²SCAN can choose the wrong magnetic order for an end member, or give one to a crystal that really has none.", "Spin–orbit coupling is left out, which may narrow the gap.", "The cell holds only 2 Gd atoms, so it is a rough stand-in for a random alloy.", "The distances are means over each shared site's 8 nearest atoms in the structure that is given, and leave out any bond that the cell has formed since."], "caution": "Some of these results are doubtful; see the notes after them.", "structure": {"origin_choice": 2, "cell": {"a": 10.688}, "sites": [[{"Gd": 0.125, "Bi": 0.875}, "16c", 0, 0, 0], ["Sn", "16d", 0.5, 0.5, 0.5], ["O", "8a", 0.125, 0.125, 0.125], ["O", "48f", 0.4229, 0.125, 0.125]], "relaxed_in": "r²SCAN", "starting_structure": "one between the relaxed Gd2Sn2O7 and Bi2Sn2O7, both begun in the structure of Gd2Sn2O7, which is a calculated one from the Materials Project"}, "values": {"band_gap_eV": 4.06, "mixing_energy_meV_per_atom": -16.3, "interaction_parameter_eV_per_shared_site": -0.819, "formation_energy_eV_per_atom": -1.777, "net_spin_moment_μB_per_atom": 0.0, "mean_sizes_of_spin_moments_in_atomic_spheres_μB": {"Gd": 6.85}, "density_g_per_cm3": 8.21, "volume_Å3_per_atom": 13.87, "volume_above_vegards_law_percent": 2.3, "mean_lengths_of_the_given_structures_bonds_Å": {"Gd–O": 2.49, "Bi–O": 2.59}}, "ground_state": {"method": "r²SCAN", "program": "dft", "energy_above_hull_meV_per_atom": 3}, "notes_on_the_results": {"notes": ["The cell didn't keep the structure that is given, since the atoms of one kind of site moved 0.34 Å together, so its values are those of a distorted form.", "By a learned potential, Bi2Sn2O7 would distort in this structure and gain 13 meV per atom. Its energy and volume leave that out, while the alloy's cell was free to distort, so the mixing energy may be too low, and the departure from Vegard's law may be the distortion's.", "Among measured and predicted phases the hull is of Bi2Sn2O7 (Cc) and Gd2Sn2O7 (Fd-3m), and lies 19 meV per atom below the end members in this structure, from which the mixing energy is taken.", "The cell's spins were started in the antiferromagnetic order that was found for Gd2Sn2O7. No other start was tried, so a lower state may exist, and a real alloy's spins may be disordered. The mixing energy is taken from each end member's own lowest state, which for Bi2Sn2O7 has no moments.", "The structure is the supercell's average, in Gd2Sn2O7's symmetry, and the atoms lie up to 0.39 Å from its sites. A learned potential took the relaxation's first steps, and DFT finished it.", "The formation energy is relative to rhombohedral Bi, ferromagnetic hcp Gd, grey Sn and O₂ molecules."]}, "run_times": {"this_property": ["r²SCAN single point, 8 runs (22 atoms, spin-polarised): from 6 s (3×3×3 k-mesh, light settings) to 40 s (5×5×5 k-mesh) on 4 vCPUs, summing to 2.2 min.", "r²SCAN single point, 2 runs (44 atoms, 32 k-points, spin-polarised, light settings): 14 to 15 s each on 16 vCPUs (AMD EPYC).", "r²SCAN relaxation (22 atoms, 3×3×3 k-mesh, spin-polarised, 5 steps): 15 s on 4 vCPUs (Intel Xeon 6975P-C).", "r²SCAN single point with band energies (22 atoms, 5×5×5 k-mesh, bands at 51 k-points, spin-polarised): 4 s on one H100 GPU.", "r²SCAN single point with band energies, 2 runs (22 atoms, spin-polarised): 25 s (3×3×3 k-mesh, bands at 10 k-points) and 68 s (5×5×5 k-mesh, bands at 4 k-points) on 4 vCPUs (Intel Xeon).", "r²SCAN+SOC single point with band energies (22 atoms, 3×3×3 k-mesh, bands at 10 k-points): 99 s on 16 vCPUs (AMD EPYC).", "The learned potential PET-MAD, first guess at the structure, which DFT may not use (22 atoms): 11 s on 4 vCPUs (AMD EPYC).", "r²SCAN single point, 3 runs (22 atoms): from 10 s (3×3×3 k-mesh, spin-polarised) to 17 s (4×4×4 k-mesh, spin-polarised) on 4 vCPUs (AMD EPYC), summing to 37 s.", "r²SCAN single point (88 atoms, 36 k-points, spin-polarised): 3.7 min on 16 vCPUs (AMD EPYC).", "r²SCAN relaxation, 3 runs (22 atoms, 3×3×3 k-mesh): from 7 s (2 steps) to 11 s (6 steps) on 4 vCPUs (AMD EPYC), summing to 29 s.", "r²SCAN relaxation (88 atoms, 12 k-points, spin-polarised, 7 steps): 3.6 min on 16 vCPUs (AMD EPYC).", "r²SCAN single point with band energies, 3 runs (22 atoms, 3×3×3 k-mesh): from 7 s (bands at 6 k-points) to 13 s (bands at 21 k-points) on 4 vCPUs (AMD EPYC), summing to 28 s.", "r²SCAN single point with band energies, 2 runs (88 atoms, 36 k-points, spin-polarised): 3.9 min (bands at 7 k-points) and 5.0 min (bands at 37 k-points) on 16 vCPUs (AMD EPYC).", "The learned potential PET-OMat, relaxations of the shaken end members, with the choice of their supercell (88 atoms): 42 s on 4 vCPUs (Intel Xeon).", "icet and the learned potential PET-OMat, search for a special quasirandom structure, and its relaxation to start DFT from (88 atoms): 1.7 min on 4 vCPUs (AMD EPYC).", "HSE06 single point (88 atoms, 8 k-points, spin-polarised): 4.7 min on 32 vCPUs (AMD EPYC).", "Together these used 8.0 vCPU-hours and 4 s of an H100.", "Of these, the runs added for a random alloy's supercell (methods run: r²SCAN, a learned potential, HSE06) used 7.5 vCPU-hours and 4 s of an H100.", "A calculation may also rest on runs that weren't added for it.", "Its runs, timed or not, include those on its pure end members."]}}